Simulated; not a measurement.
{"formula": "CaO2", "space_group": "Pna2_1", "property": "Seebeck coefficient against doping and temperature", "of": {"carriers": "holes"}, "method": {"name": "Boltzmann equation at a constant relaxation time, on HSE06's bands with spin–orbit coupling, as our own script fitted them to its levels and r²SCAN's", "program": "The DFT code and BoltzTraP2 26.3.1", "known_error": "In our only tests with gaps over 1 eV in r²SCAN, on three oxides and TiCoSb, whose gaps reach 2.2 eV, it fell short of all 14 measured coefficients, typically by a third."}, "notes": ["BoltzTraP2 interpolated the bands from 401 k-points that symmetry leaves distinct, and misses further points near the edges by about 2 meV.", "Each mass is that of one parabolic band with as many holes and the same conductivity or Seebeck coefficient.", "The values without an axis are for grains of all orientations side by side.", "While one sign of carrier conducts, the coefficient depends on how the relaxation time changes with energy, and not on its length. The second set of values has scattering in proportion to the density of states, which in doped crystals missed measurements by more, nearly always falling short, and sometimes had the wrong sign.", "Doping only moves the Fermi level in the static crystal's bands, which is crude at 10²¹ per cm³. Phonon drag and polarons are left out, and whether the crystal can be so doped or so heated isn't calculated.", "The remaining notes are on the crystal's structure and ground state.", "The gap in r²SCAN is typically 20 to 30% too narrow, by our tests."], "caution": "Some of these results are doubtful; see the notes after them.", "structure": {"cell": {"a": 7.035, "b": 3.581, "c": 5.908}, "sites": [["Ca", "4a", 0.1264, 0.1534, 0], ["O", "4a", 0.081, 0.3492, 0.3933], ["O", "4a", 0.1653, 0.1592, 0.5946]], "relaxed_in": "r²SCAN", "starting_structure": "a calculated one from the Open Quantum Materials Database"}, "values": {"net_doping_per_cm3": [1e+18, 1e+19, 1e+20, 1e+21], "seebeck_coefficient_microvolt_per_K": {"300 K": [811, 613, 414, 218], "600 K": [870, 671, 473, 275], "900 K": [903, 705, 506, 308]}, "seebeck_coefficient_with_scattering_by_density_of_states_microvolt_per_K": {"300 K": [780, 582, 385, 196], "600 K": [848, 649, 451, 254], "900 K": [885, 687, 489, 291]}, "seebeck_coefficient_by_axis_microvolt_per_K": {"a": {"300 K": [792, 594, 396, 198], "600 K": [867, 668, 470, 274], "900 K": [910, 711, 513, 316]}, "b": {"300 K": [825, 627, 428, 231], "600 K": [879, 681, 482, 284], "900 K": [909, 711, 512, 314]}, "c": {"300 K": [808, 610, 412, 215], "600 K": [864, 666, 467, 269], "900 K": [897, 698, 500, 302]}}, "conductivity_over_relaxation_time_1e18_per_ohm_m_s": {"300 K": [0.0051, 0.051, 0.5, 4.9], "600 K": [0.004, 0.04, 0.4, 3.9], "900 K": [0.0033, 0.033, 0.33, 3.3]}, "conductivity_over_relaxation_time_by_axis_1e18_per_ohm_m_s": {"a": {"300 K": [0.0024, 0.024, 0.24, 2.2], "600 K": [0.0017, 0.017, 0.17, 1.6], "900 K": [0.0014, 0.014, 0.14, 1.4]}, "b": {"300 K": [0.0048, 0.048, 0.48, 4.8], "600 K": [0.0043, 0.043, 0.42, 4.2], "900 K": [0.0036, 0.036, 0.36, 3.6]}, "c": {"300 K": [0.008, 0.08, 0.79, 7.6], "600 K": [0.0062, 0.062, 0.61, 6.0], "900 K": [0.005, 0.05, 0.49, 4.8]}}, "fermi_level_below_the_valence_band_top_eV": {"300 K": [-0.19, -0.13, -0.07, 0.0], "600 K": [-0.42, -0.3, -0.18, -0.06], "900 K": [-0.67, -0.5, -0.32, -0.13]}, "conductivity_mass_in_electron_masses": {"300 K": [5.6, 5.6, 5.6, 5.8], "600 K": [7.0, 7.0, 7.0, 7.2], "900 K": [8.4, 8.4, 8.4, 8.6]}, "seebeck_mass_in_electron_masses": {"300 K": [12, 12, 12, 11], "600 K": [9.2, 9.2, 9.2, 9.0], "900 K": [7.9, 8.0, 7.9, 7.8]}, "highest_power_factor_over_relaxation_time_1e10_W_per_m_K2_s": {"300 K": 23, "600 K": 30, "900 K": 31}, "doping_at_that_power_factor_per_cm3": {"300 K": 1e+21, "600 K": 1e+21, "900 K": 1e+21}, "seebeck_coefficient_at_that_power_factor_microvolt_per_K": {"300 K": 218, "600 K": 275, "900 K": 308}, "gap_of_these_bands_eV": 5.81}, "ground_state": {"method": "r²SCAN", "program": "dft", "energy_above_hull_meV_per_atom": 0, "magnetic_order": "none"}, "notes_on_the_results": {"notes": ["The holes are so heavy that they may hop rather than move in bands, which the calculation assumes.", "The bands are r²SCAN's, corrected by a fit to HSE06's own levels at 54 k-points. Near the edges the fit misses a point that is left out of it by about 8 meV, on average.", "The bands have a gap of 5.81 eV, against a gap of 4.21 eV in r²SCAN with spin–orbit coupling.", "Within 0.3 eV of their top, the valence bands have maxima at a point near k = (0.5, 0.5, 0.08) (2 valleys), at a point near k = (0.5, 0.4, 0.37) (2 valleys, 0.01 eV lower), at the zone-boundary point k = (0.5, 0.5, 0) (one valley, in one spin–orbit branch, 0.03 eV lower), at the zone-boundary point k = (0.5, 0.5, 0.5) (one valley, in one spin–orbit branch, 0.04 eV lower) and further off at other points. Here k is in the reciprocal axes of the conventional cell. Near the valence band's top the fit misses one of HSE06's own levels by 42 meV, so a valley there may be only the fit's, and the holes' masses and coefficients may be well off. Valleys with a barrier of under 15 meV between them count as one. Where the coupling parts the spins, a valley that is named for a point may lie beside it.", "The highest power factor is sought among the dopings of 10¹⁷ to 10²¹ per cm³ that give the coefficient the carriers' own sign, and leave the Fermi level within 0.5 eV of the gap. At 300, 600 and 900 K it is still rising at one of those limits."]}, "run_times": {"this_property": ["r²SCAN+SOC single point with band energies, 7 runs (12 atoms, 60 k-points): from 12 s (bands at 12 k-points) to 61 s (bands at 101 k-points) on 16 vCPUs (Intel Xeon), summing to 3.7 min.", "Gaussian-process model of a hybrid's correction to the bands, 4 runs: 3 to 5 s each on 4 vCPUs (AMD EPYC), summing to 15 s.", "HSE06+SOC single point with band energies, 3 runs (12 atoms, 45 k-points, light settings): from 98 s (bands at 12 k-points) to 4.0 min (bands at 18 k-points) on 16 vCPUs (Intel Xeon), summing to 7.8 min.", "BoltzTraP2, band interpolation and Boltzmann transport (12 atoms, 24 bands, 401 irreducible k-points): 10 s on 4 vCPUs (AMD EPYC).", "BoltzTraP2, band interpolation and search for valleys (12 atoms, 24 bands, 401 irreducible k-points): 4 s on 4 vCPUs (AMD EPYC).", "Together these used 3.1 vCPU-hours."]}}